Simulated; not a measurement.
{"formula": "Au5Ga4", "space_group": "I4/m", "property": "Bader charges", "method": {"name": "r²SCAN, with Bader's analysis of the density", "program": "our DFT code", "known_error": "In our tests on over 100 crystals, our DFT code's and VASP's mean charges of an element differed by 0.01 e in the median, and by about 0.3 e at most, in perchlorates, where our DFT code's match a calculation with all the electrons."}, "notes": ["Sites are numbered by element in the order of the structure's list, and are given only where an element's atoms differ by 0.05 e or more.", "A Bader charge is not an oxidation state: in a salt it's usually smaller, and in an alloy it also counts how the atoms share the space.", "Our own script averages the atoms' charges, and gives any maximum of the density on a bond between two like atoms of a non-metal or metalloid to those atoms.", "Electrons between the atoms, as in an electride, count as an atom's unless the density has a maximum there.", "The values leave out spin–orbit coupling."], "structure": {"cell": {"a": 9.744, "c": 3.884}, "sites": [["Au", "2a", 0, 0, 0], ["Au", "8h", 0.289, 0.4332, 0], ["Ga", "8h", 0.0943, 0.2738, 0]], "relaxed_in": "r²SCAN", "starting_structure": "a calculated one from the Alexandria database"}, "values": {"mean_charges_e": {"Au": -0.57, "Ga": 0.71}, "charges_of_unlike_sites_e": {"Au1": -0.32, "Au2": -0.63}, "mean_basin_volumes_Å3": {"Au": 23.2, "Ga": 17.1}}, "ground_state": {"method": "r²SCAN", "program": "our DFT code", "energy_above_hull_meV_per_atom": 115, "magnetic_order": "none"}, "run_times": {"this_property": ["Our DFT code, r²SCAN single point with Bader charges (9 atoms, 648 k-points): 50 s on 4 vCPUs (Intel Xeon)."]}}